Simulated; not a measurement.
{"formula": "Sn2P2S6", "space_group": "Pc", "property": "relaxed structure and ground state", "method": {"name": "optB88-vdW", "program": "VASP 6.6.1", "in_general": "The crystal is relaxed with density functional theory in VASP, a plane-wave PAW code, using optB88-vdW, a nonlocal van der Waals functional, with spin. DFT starts from a learned potential's guess (PET-MAD or PET-OMat) where that lies near the starting structure, and from the starting structure too where the guess goes far. A few collinear magnetic orders are tried wherever a moment survives, and the relaxation keeps the starting symmetry unless such an order lowers it. All this is at 0 K, for perfectly ordered crystals, without zero-point energy, spin–orbit coupling or a Hubbard U. VASP gives the energies, forces and stresses, and our own optimiser moves the atoms and the cell, with the stress corrected for the finite cutoff."}, "notes": ["Its formula, as written here, counts as 2 formula units."], "structure": {"cell": {"a": 6.63, "b": 7.512, "c": 11.401, "beta": 124.09}, "sites": [["Sn", "2a", 0, 0.1201, 0], ["Sn", "2a", 0.4479, 0.3678, 0.5055], ["P", "2a", 0.0709, 0.3636, 0.6536], ["P", "2a", 0.3297, 0.1436, 0.787], ["S", "2a", 0.1064, 0.0543, 0.2749], ["S", "2a", 0.3007, 0.4451, 0.1622], ["S", "2a", 0.4824, 0.0606, 0.6808], ["S", "2a", 0.5692, 0.2443, 0.9846], ["S", "2a", 0.8347, 0.2506, 0.4592], ["S", "2a", 0.9054, 0.4497, 0.7501]], "relaxed_in": "optB88-vdW", "starting_structure": "a measured one from the Crystallography Open Database", "before_relaxation": {"space_group": "Pc", "cell": {"a": 6.513, "b": 7.488, "c": 11.31, "beta": 124}, "sites": [["Sn", "2a", 0, 0.1144, 0], ["Sn", "2a", 0.4363, 0.3755, 0.5009], ["P", "2a", 0.0682, 0.3608, 0.6566], ["P", "2a", 0.322, 0.1447, 0.7904], ["S", "2a", 0.0979, 0.052, 0.278], ["S", "2a", 0.2975, 0.4483, 0.1672], ["S", "2a", 0.4813, 0.0633, 0.6877], ["S", "2a", 0.5606, 0.2437, 0.9879], ["S", "2a", 0.8361, 0.2511, 0.4628], ["S", "2a", 0.8992, 0.4462, 0.7518]]}}, "values": {"volume_Å3_per_atom": 23.51, "density_g_per_cm3": 3.47, "formation_energy_eV_per_atom": -0.413, "band_gap_eV": 1.85, "least_direct_gap_eV": 2.03, "magnetic_order": "none"}, "measured": ["Measured at an unlisted temperature: a = 6.513 Å, b = 7.488 Å, c = 11.310 Å and β = 124.00° (Zeitschrift für Naturforschung B 29, 312, 1974; COD 7222638). The relaxed volume is 2.8% larger. In the measured cell, the relaxed fractional coordinates put every atom within 0.09 Å of its measured place."], "notes_on_the_results": {"notes": ["Relaxed Sn₂P₂S₆ (its formula unit is taken as SnPS₃): space group Pc, 20 atoms in the primitive cell, 23.51 Å³ per atom, 3.47 g/cm³", "Neighbours: Sn1 and Sn2 have 7 S at 2.81 to 3.40 Å [1 more S at 3.51 to 3.56 Å]. P1 and P2 have 3 S at 2.04 to 2.06 Å and 1 P at 2.25 Å. S1 has 1 P at 2.05 Å and 3 Sn (1 at 2.84, 1 at 3.29 and 1 at 3.30 Å). S2, S4 and S5 have 1 P at 2.04 to 2.06 Å and 2 Sn at 2.84 to 3.07 Å. S3 has 1 P at 2.06 Å and 3 Sn (1 at 2.98, 1 at 2.99 and 1 at 3.35 Å). S6 has 1 P at 2.05 Å and 1 Sn at 2.81 Å (P–S–Sn 90°). The shortest Sn–P distance is 3.38 Å.", "DFT ends in this structure both from the starting structure and from a learned potential's guess.", "Formation energy: −0.413 eV per atom, from grey Sn (space group Fd-3m), black P (space group Cmce; measured enthalpies usually start from red P or else from white P, which lies higher) and orthorhombic S₈ (space group Fddd).", "Magnetism: no moments survive from a start with parallel spins.", "Band gap (optB88-vdW): 1.85 eV, indirect, from a point near k = (0, 0.33, 0) to a point near k = (0.5, 0.29, 0). The least direct gap is 2.03 eV, at a point near k = (0.43, 0.04, −0.71). Here k is in the reciprocal axes of the conventional cell."]}, "run_times": {"this_calculation": ["VASP, optB88-vdW single point, 2 runs (20 atoms, 12 k-points, spin-polarised, light settings): 90 s to 2.5 min each on 32 vCPUs.", "The learned potential PET-OMat, finite-difference Hessian to precondition DFT's relaxation, 3 runs (20 atoms): 9 to 17 s each on 4 vCPUs, summing to 35 s.", "VASP, optB88-vdW relaxation, 3 runs (20 atoms): from 4.1 min (54 k-points, 3 steps) to 4.7 min (8 k-points, 5 steps) on 32 vCPUs, summing to 14 min.", "VASP, optB88-vdW single point with band energies (20 atoms, 24 k-points, bands at 171 k-points): 6.4 min on 32 vCPUs (AMD EPYC).", "Together these used 13 vCPU-hours."]}}